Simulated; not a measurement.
{"material": "Ga0.75Sc0.25N with O on 12.5% of the anion sites and compensating vacancies on 4.17% of the cation sites, stress-free", "wanted": "its permittivity, stiffness and piezoelectric constants", "series": ["Wurtzites with 6 O on anion sites and 2 cation vacancies, in a cell of 48 formula units, stress-free: the host changes", "Ga0.75Sc0.25N with 3n O on anion sites and n cation vacancies, in a cell of 48 formula units, stress-free: the number n changes"], "method": "Plane-wave PAW DFT in our DFT code, at 0 K, in a neutral periodic cell of 48 formula units, Ga34Sc12N42O6, with a smooth cutoff centred at 570 eV (510 in HSE06). Structures were searched with the learned potential PET-MAD, and relaxed on the forces of r²SCAN+rVV10. The cations are in one fixed quasi-random arrangement. Vacancies and guest anions are on the lowest sites that a search of the stress-free phase found. The cell's a and c are relaxed, and it keeps its hexagonal shape. Values in r²SCAN, PBEsol, LDA and HSE06 are each relaxed again in that functional, on its own lattice. Gaps are between the last filled and the first empty level on four k-points that include Γ, after a search for lower electronic states. Optical permittivities and Born charges are by perturbation theory, on k-points that our DFT code refines. The ions' harmonic response, the stiffness and the Berry phases are by finite differences on a shifted 2×2×2 k-mesh, and in HSE06 on those four points.", "definitions": "Permittivities are relative and at fixed strain, stiffnesses are at fixed field, and piezoelectric constants are the proper ones. All are those of one domain, with no part from moving walls, hopping defects or a change of phase. Axis 3 is c, from a cation to the anion that it bonds along c, and the tensors are averaged about it. d33f = e33/C33 and e31f = e31 − e33·C13/C33 are a clamped film's, kt² = e33²/(e33² + ε₀·ε33·C33), and the sound speed is the longitudinal one at open circuit. The effective polar frequency is that at which one vibration with all the Born charges' strength would give the ions' part of the permittivity. The shifts are means along axis 3, for a field or a strain along it, and linearity is tested only there. Coordinations are Hoppe's effective ones.", "known_errors": ["Mean errors of r²SCAN+rVV10 against measurements at room temperature, with marks that were set beforehand: undoped wurtzites' stiffness, 5% on 15 values (mark 10%); undoped wurtzites' piezoelectric constants, 17% on 6 values (mark 20%); undoped wurtzites' static permittivity, 8% on 5 values (mark 15%); d33 in wurtzite alloys other than AlScN, 57% on 4 values (mark 30%), which misses; their gain in d33, 37% on 6 changes with doping (mark 50%); wurtzites' optical permittivity, 12% on 11 values (mark 10%) and 37% on 5 changes with doping (mark 50%), which misses.", "For GaN alone, the sizes were off by these amounts: static permittivity +0 to +1% (2 values); stiffness −2 to +5% (5 values); optical permittivity +1% (1 value).", "Most alloys' measured values are films' or resonators', and laboratories differ by up to about half, so that error may not all be the method's. Strained films, GaN's piezoelectric constants and hosts other than AlN, GaN and ZnO weren't checked against measurements.", "Against denser k-meshes, in three alloys, the semilocal permittivities, stiffnesses and e33 moved by 0.2% at most, and the shears' e by under 2%.", "In 8 polar cells VASP, along our DFT code's patterns of shifts, differed on average by 12.6% in the ions' part of ε33, 1.2% in e33 and 0.3% in C33.", "In 12 nitride alloys, the standard deviation between two or three quasi-random arrangements was 0 to 8% in e33, 1 to 12% in d33f and 0 to 5% in ε33."], "phases": {"wurtzite": {"static_permittivity_33": {"r²SCAN+rVV10": 12.29, "r²SCAN": 12.29, "PBEsol": 12.94, "LDA": 12.57, "HSE06": 11.79}, "static_permittivity_11": {"r²SCAN+rVV10": 9.92, "r²SCAN": 9.98, "PBEsol": 10.49, "LDA": 10.2, "HSE06": 9.58}, "optical_permittivity_33": {"r²SCAN+rVV10": 5.39, "r²SCAN": 5.37, "PBEsol": 5.86, "LDA": 5.75, "HSE06": 5.02}, "optical_permittivity_11": {"r²SCAN+rVV10": 5.36, "r²SCAN": 5.34, "PBEsol": 5.8, "LDA": 5.71, "HSE06": 4.99}, "e33_C_per_m2": {"r²SCAN+rVV10": 1.51, "r²SCAN": 1.41, "PBEsol": 1.44, "LDA": 1.56, "HSE06": 1.39}, "e31_C_per_m2": {"r²SCAN+rVV10": -0.42, "r²SCAN": -0.4, "PBEsol": -0.4, "LDA": -0.43, "HSE06": -0.4}, "e15_C_per_m2": {"r²SCAN+rVV10": -0.24, "r²SCAN": -0.22, "PBEsol": -0.23, "LDA": -0.26, "HSE06": -0.22}, "d33_pm_per_V": {"r²SCAN+rVV10": 9.4, "r²SCAN": 8.6, "PBEsol": 9.4, "LDA": 9.9, "HSE06": 8.3}, "d31_pm_per_V": {"r²SCAN+rVV10": -3.5, "r²SCAN": -3.2, "PBEsol": -3.5, "LDA": -3.7, "HSE06": -3.1}, "d15_pm_per_V": {"r²SCAN+rVV10": -3.2, "r²SCAN": -2.9, "PBEsol": -3.3, "LDA": -3.5, "HSE06": -2.8}, "d33f_pm_per_V": {"r²SCAN+rVV10": 6.32, "r²SCAN": 5.83, "PBEsol": 6.32, "LDA": 6.54, "HSE06": 5.66}, "e31f_C_per_m2": {"r²SCAN+rVV10": -1.09, "r²SCAN": -1.0, "PBEsol": -1.04, "LDA": -1.14, "HSE06": -0.99}, "thickness_coupling_kt2_percent": {"r²SCAN+rVV10": 8.1, "r²SCAN": 7.0, "PBEsol": 7.4, "LDA": 8.4, "HSE06": 7.0}, "C33_GPa": {"r²SCAN+rVV10": 239, "r²SCAN": 241, "PBEsol": 228, "LDA": 238, "HSE06": 245}, "C11_GPa": {"r²SCAN+rVV10": 273, "r²SCAN": 271, "PBEsol": 258, "LDA": 273, "HSE06": 279}, "C12_GPa": {"r²SCAN+rVV10": 133, "r²SCAN": 129, "PBEsol": 126, "LDA": 136, "HSE06": 130}, "C13_GPa": {"r²SCAN+rVV10": 106, "r²SCAN": 103, "PBEsol": 101, "LDA": 109, "HSE06": 104}, "C44_GPa": {"r²SCAN+rVV10": 76, "r²SCAN": 76, "PBEsol": 71, "LDA": 74, "HSE06": 79}, "sound_speed_along_c_km_per_s": {"r²SCAN+rVV10": 7.1, "r²SCAN": 7.11, "PBEsol": 6.91, "LDA": 7.01, "HSE06": 7.17}, "gap_eV": {"r²SCAN+rVV10": 2.48, "r²SCAN": 2.5, "PBEsol": 2.04, "LDA": 2.23, "HSE06": 3.31}, "lattice_constants_A": {"r²SCAN+rVV10": [3.281, 5.162], "r²SCAN": [3.287, 5.178], "PBEsol": [3.283, 5.171], "LDA": [3.253, 5.12], "HSE06": [3.288, 5.175]}, "what_explains_them_in_r²SCAN+rVV10": {"c_over_a": 1.573, "mean_u": 0.391, "least_and_most_buckling_of_a_column_A": [0.07, 0.66], "volume_per_cation_site_A3": 24.06, "density_g_per_cm3": 5.168, "by_element": {"Ga": {"coordination": 4.0, "bond_A": 1.943, "bader_charge_e": 1.68, "born_charge_11_33_e": [2.69, 2.78], "shift_against_N_pm_per_MV_per_cm": 0.27, "shift_against_N_pm_per_percent_of_strain": 0.73}, "Sc": {"coordination": 4.1, "bond_A": 2.076, "bader_charge_e": 1.91, "born_charge_11_33_e": [3.08, 3.2], "shift_against_N_pm_per_MV_per_cm": 0.46, "shift_against_N_pm_per_percent_of_strain": 2.01}, "N": {"coordination": 3.8, "bond_A": 1.971, "bader_charge_e": -1.71, "born_charge_11_33_e": [-2.74, -2.75]}, "O": {"coordination": 2.9, "bond_A": 1.944, "bader_charge_e": -1.36, "born_charge_11_33_e": [-2.2, -2.89], "shift_against_N_pm_per_MV_per_cm": -0.05, "shift_against_N_pm_per_percent_of_strain": -1.15}}, "largest_shear_stress_that_the_held_shape_leaves_GPa": 0.6, "vacancies'_and_guest_anions'_sites": [{"what": "cation vacancy", "bonded_sites": ["N", "O", "O", "O"], "nearest_vacancy_A": 5.6}, {"what": "cation vacancy", "bonded_sites": ["N", "O", "O", "O"], "nearest_vacancy_A": 5.6}, {"what": "O", "bonded_sites": ["Ga", "Ga", "Ga", "vacancy"], "nearest_vacancy_A": 2.0}, {"what": "O", "bonded_sites": ["Ga", "Ga", "Ga", "vacancy"], "nearest_vacancy_A": 2.0}, {"what": "O", "bonded_sites": ["Ga", "Ga", "Sc", "vacancy"], "nearest_vacancy_A": 2.0}, {"what": "O", "bonded_sites": ["Ga", "Ga", "Sc", "vacancy"], "nearest_vacancy_A": 2.0}, {"what": "O", "bonded_sites": ["Ga", "Ga", "Sc", "vacancy"], "nearest_vacancy_A": 2.0}, {"what": "O", "bonded_sites": ["Ga", "Sc", "Sc", "vacancy"], "nearest_vacancy_A": 2.0}], "effective_polar_frequency_11_33_per_cm": [537, 450], "ions'_part_of_the_permittivity_33": {"linear": 6.91, "between fields of ±1 MV/cm": 6.91}, "with_the_ions_clamped": {"e33_C_per_m2": -0.77, "C33_GPa": 366}, "ions'_part_of_e33_C_per_m2": {"linear": 2.28, "between strains of ±0.5%": 2.28}}, "second_code": {"method": "VASP 6.6.1, in r²SCAN+rVV10 at 600 eV on a shifted 2×2×2 k-mesh, from its own forces, stresses and Berry phases at our DFT code's structure, with the ions free only along our DFT code's patterns of shifts", "no_result": "VASP's electrons didn't converge."}}}, "changes": {"from": "GaN with Sc on 25% of the cation sites, stress-free", "the wurtzite phase's static permittivity along c": {"r²SCAN+rVV10": -0.21, "r²SCAN": -0.28, "PBEsol": -0.27, "LDA": -0.25, "HSE06": -0.34, "methods_agree_on_the_sign": "yes"}, "the wurtzite phase's e33, in C/m²": {"r²SCAN+rVV10": -0.01, "r²SCAN": -0.02, "PBEsol": -0.04, "LDA": -0.02, "HSE06": -0.06, "methods_agree_on_the_sign": "too close to tell"}, "the wurtzite phase's d33 with its plane clamped, in pm/V": {"r²SCAN+rVV10": 0.68, "r²SCAN": 0.53, "PBEsol": 0.54, "LDA": 0.67, "HSE06": 0.33, "methods_agree_on_the_sign": "yes"}, "the wurtzite phase's thickness coupling kt², in %": {"r²SCAN+rVV10": 0.9, "r²SCAN": 0.6, "PBEsol": 0.6, "LDA": 0.9, "HSE06": 0.3, "methods_agree_on_the_sign": "yes"}, "the wurtzite phase's C33, in GPa": {"r²SCAN+rVV10": -30, "r²SCAN": -29, "PBEsol": -28, "LDA": -31, "HSE06": -28, "methods_agree_on_the_sign": "yes"}}, "r²SCAN+rVV10_structure_of_the_wurtzite_phase": {"cell_A": [[9.843, 0.0, 0.0], [0.0, 11.365, 0.0], [0.0, 0.0, 10.324]], "fractional_positions": {"Ga": "0.9973 0.0064 0.0013; 0.1599 0.2528 0.9937; 0.9956 0.1647 0.2533; 0.1602 0.4141 0.2495; 0.9923 0.0056 0.5030; 0.1592 0.2529 0.5041; 0.9951 0.1693 0.7525; 0.1592 0.4194 0.7514; 0.9973 0.4985 0.0021; 0.0006 0.6692 0.2492; 0.1527 0.9128 0.2503; 0.9931 0.4943 0.5032; 0.9953 0.6655 0.7527; 0.1641 0.9191 0.7545; 0.5042 0.4118 0.2586; 0.5051 0.2468 0.5061; 0.3327 0.4941 0.0065; 0.5032 0.7495 0.9996; 0.5099 0.9147 0.2568; 0.5161 0.7510 0.5039; 0.5007 0.9135 0.7485; 0.8328 0.2486 0.0022; 0.6728 0.1610 0.2581; 0.6720 0.9976 0.5060; 0.8319 0.2497 0.5048; 0.6746 0.1649 0.7523; 0.8366 0.4168 0.7543; 0.6656 0.5028 0.9991; 0.8349 0.7491 0.0024; 0.8357 0.9199 0.2525; 0.6748 0.5004 0.5053; 0.8355 0.7505 0.5027; 0.6768 0.6705 0.7519; 0.8415 0.9152 0.7498", "Sc": "0.1541 0.7532 0.9775; 0.3306 0.0065 0.0138; 0.5001 0.2544 0.0023; 0.3296 0.9984 0.4855; 0.3289 0.1658 0.7262; 0.5040 0.4200 0.7428; 0.3329 0.6684 0.2321; 0.3299 0.4998 0.4867; 0.3346 0.6671 0.7555; 0.6711 0.9947 0.9920; 0.8338 0.4129 0.2453; 0.6710 0.6687 0.2481", "N": "0.9991 0.0046 0.1915; 0.9963 0.1681 0.4411; 0.1502 0.4129 0.4354; 0.0012 0.0041 0.6900; 0.1464 0.2593 0.6933; 0.9951 0.1696 0.9417; 0.1636 0.4193 0.9430; 0.0070 0.5070 0.1902; 0.1553 0.7555 0.1933; 0.9970 0.5028 0.6908; 0.1592 0.7525 0.7486; 0.9802 0.6548 0.9412; 0.1598 0.9340 0.9457; 0.3308 0.1751 0.4926; 0.5133 0.4111 0.4479; 0.3326 0.9844 0.6892; 0.5167 0.2463 0.6971; 0.3236 0.1756 0.9417; 0.5002 0.4266 0.9429; 0.3335 0.4803 0.2001; 0.5053 0.7607 0.1865; 0.5149 0.9116 0.4424; 0.3213 0.4966 0.6849; 0.5140 0.7504 0.6902; 0.3387 0.6600 0.9653; 0.4944 0.9096 0.9371; 0.6665 0.0009 0.1956; 0.8321 0.2379 0.1908; 0.6691 0.1621 0.4459; 0.8314 0.4125 0.4464; 0.6722 0.9976 0.6970; 0.8334 0.2515 0.6931; 0.6740 0.1684 0.9397; 0.8316 0.4143 0.9470; 0.6577 0.4966 0.1879; 0.8434 0.7588 0.1913; 0.6745 0.6646 0.4482; 0.8370 0.9151 0.4425; 0.6818 0.5079 0.6938; 0.8389 0.7529 0.6892; 0.6692 0.6690 0.9439; 0.8476 0.9099 0.9379", "O": "0.1352 0.2605 0.1804; 0.9766 0.6520 0.4341; 0.1479 0.9354 0.4306; 0.3310 0.9781 0.2133; 0.5258 0.2549 0.1972; 0.3675 0.6655 0.4283"}}, "run_times": ["one phase's search with PET-MAD, and its r²SCAN+rVV10 relaxations in our DFT code, 2 runs (94 atoms): 1,245 to 2,562 s each on 8 vCPUs (AMD EPYC).", "r²SCAN+rVV10 relaxations and responses to fields and strains, for 1 phase, in our DFT code (94 atoms): 122 s on one H200.", "the phases relaxed again in r²SCAN, in our DFT code, with steps from PET-MAD (94 atoms): 69 s on 8 vCPUs (AMD EPYC).", "r²SCAN relaxations and responses to fields and strains, for 1 phase, in our DFT code (94 atoms): 75 s on one H200.", "the phases relaxed again in PBEsol, in our DFT code, with steps from PET-MAD (94 atoms): 67 s on 8 vCPUs (AMD EPYC).", "PBEsol relaxations and responses to fields and strains, for 1 phase, in our DFT code (94 atoms): 69 s on one H200.", "the phases relaxed again in LDA, in our DFT code, with steps from PET-MAD (94 atoms): 64 s on 8 vCPUs (AMD EPYC).", "LDA relaxations and responses to fields and strains, for 1 phase, in our DFT code (94 atoms): 72 s on one H200.", "HSE06 relaxations and responses to fields and strains, for 1 phase, in our DFT code (94 atoms): 209 s on one H200."]}